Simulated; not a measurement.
{"formula": "CsZnSbTe3", "space_group": "Cmcm", "property": "relaxed structure and formation energy", "method": {"name": "r²SCAN+rVV10", "program": "dft"}, "notes": ["A learned potential took the relaxation's first steps, and DFT finished it. No distortion of lower symmetry was looked for, except any that an order of spins or orbitals brings, so the crystal may be unstable against one.", "The values with spin–orbit coupling rest on a further run, with no atom moved. All the others leave it out.", "The hull is built from a list of measured and predicted phases of these elements, in the same method. Most of those were relaxed by a learned potential and then loosely by DFT, which in a few left the potential's cell as it was.", "A label such as Te1 counts that element's sites, in the structure's order.", "The formation energy is relative to bcc Cs, hcp Zn, rhombohedral Sb and trigonal Te.", "Our list of phases has no other structure of this formula, so none was compared."], "caution": "Some of these results are doubtful; see the notes after them.", "structure": {"cell": {"a": 4.399, "b": 16.523, "c": 11.623}, "sites": [["Cs", "4c", 0, 0.2587, 0.25], ["Zn", "4c", 0, 0.5473, 0.25], ["Sb", "4a", 0, 0, 0], ["Te", "4c", 0, 0.9495, 0.25], ["Te", "8f", 0, 0.375, 0.5511]], "relaxed_in": "r²SCAN+rVV10", "before_relaxation": {"source": "a calculated one, made by putting other elements into a structure from the Materials Project or the Crystallography Open Database and relaxing it with the learned potential PET-OMat", "space_group": "Cmcm", "cell": {"a": 4.469, "b": 17.184, "c": 11.834}, "sites": [["Cs", "4c", 0, 0.2575, 0.25], ["Zn", "4c", 0, 0.5399, 0.25], ["Sb", "4a", 0, 0, 0], ["Te", "4c", 0, 0.9464, 0.25], ["Te", "8f", 0, 0.3811, 0.5547]]}}, "values": {"formation_energy_eV_per_atom": -0.624, "energy_above_hull_meV_per_atom": 0, "cohesive_energy_eV_per_atom": 2.75, "band_gap_eV": 0.0, "states_at_fermi_level_per_eV_per_atom": 0.03, "unenhanced_sommerfeld_coefficient_mJ_per_K2_per_mol_of_atoms": 0.08, "density_g_per_cm3": 5.53, "volume_Å3_per_atom": 35.2, "magnetic_order": "none", "formation_energy_with_spin_orbit_eV_per_atom": -0.614, "band_gap_with_spin_orbit_eV": 0.0, "states_at_fermi_level_with_spin_orbit_per_eV_per_atom": 0.04, "dimensions_of_bonding": 3, "is_polar": false, "nearest_neighbours_Å": {"Zn–Te": 2.64, "Sb–Te": 3.02, "Cs–Te": 3.84}, "neighbours": {"Cs": "8 Te (2 at 3.84, 4 at 3.88 and 2 at 3.99 Å)", "Zn": "4 Te (2 at 2.64 and 2 at 2.73 Å) [ZnTe₄ tetrahedron, angles 107 to 122°]", "Sb": "6 Te (2 at 3.02 and 4 at 3.07 Å) [SbTe₆ octahedron]", "Te1": "2 Zn at 2.73 Å (107° apart), 2 Sb at 3.02 Å and 2 Cs at 3.84 Å", "Te2": "1 Zn at 2.64 Å, 2 Sb at 3.07 Å and 3 Cs (2 at 3.88 and 1 at 3.99 Å)"}, "shortest_distances_of_other_pairs_Å": {"Zn–Sb": 3.73}, "lowest_mixture_of_other_formulas": [{"formula": "Cs3Sb7Te12", "space_group": "Cm", "share_of_atoms": 0.524, "formation_energy_eV_per_atom": -0.417, "structure_is_by_analogy": true}, {"formula": "Cs2Zn3Te4", "space_group": "Ibam", "share_of_atoms": 0.429, "formation_energy_eV_per_atom": -0.86, "structure_is_by_analogy": true}, {"formula": "ZnTe", "space_group": "F-43m", "share_of_atoms": 0.048, "formation_energy_eV_per_atom": -0.534, "structure_is_from": "the Materials Project"}], "energy_above_that_mixture_meV_per_atom": -11}, "notes_on_the_results": {"notes": ["The states at the Fermi level are averaged over about 0.1 eV. Its bands overlap so little that this average may be what gives it most of them, so they and the Sommerfeld coefficient are only rough.", "Through its 4 Te, Zn shares edges with 4 Sb, and corners with 2 Zn (Zn–Te–Zn 107°). Through its 6 Te, Sb shares edges with 4 Zn and 2 Sb, and corners with 2 Sb (Sb–Te–Sb 148°). That count leaves out Cs.", "The relaxed crystal is itself among the listed phases, one from OQMD.", "No lower state came from starting with parallel spins.", "It has no gap, as the valence and conduction bands overlap, by at least 0.04 eV.", "With spin–orbit coupling it has no gap, as the valence and conduction bands overlap by at least 0.09 eV. Without it there is none, as they overlap by at least 0.04 eV. The two overlaps come from different k-points, so a change in them needn't all be the coupling's.", "Its bands, in r²SCAN+rVV10, touch or overlap only slightly, and that functional can close a real gap."], "on_the_method": {"known_error": "On compounds with a large volume per atom in our tests, it missed measured formation enthalpies by 0.06 eV per atom and volumes by 1.7% on average. Its competing phases and elements may have used any of our builds. Put on one zero, their energies agreed within 0.13 meV per atom in nine of ten, but about one magnetic run in fifty ended in another state."}}, "run_times": {"relaxation_and_ground_state": ["r²SCAN+rVV10 single point, 2 runs (12 atoms): 20 s (96 k-points, light settings) and 37 s (24 k-points, spin-polarised) on 4 vCPUs (Intel Xeon).", "r²SCAN+rVV10 single point, 2 runs (12 atoms, 96 k-points, spin-polarised, light settings): 7 to 14 s each on 16 vCPUs.", "r²SCAN+rVV10 relaxation, 2 runs (12 atoms): 27 s (120 k-points, 7 steps) and 33 s (240 k-points, 4 steps) on 16 vCPUs (Intel Xeon).", "r²SCAN+rVV10 single point with band energies, 2 runs (12 atoms, 120 k-points): 14 s (bands at 23 k-points) and 22 s (bands at 122 k-points) on 16 vCPUs (Intel Xeon).", "r²SCAN+rVV10 single point with density of states (12 atoms, 81 k-points, 648-point k-mesh for the density of states): 17 s on 16 vCPUs (Intel Xeon).", "r²SCAN+rVV10+SOC single point with density of states (12 atoms, 81 k-points, 648-point k-mesh for the density of states): 80 s on 16 vCPUs (Intel Xeon).", "r²SCAN+rVV10+SOC single point with band energies (12 atoms, 81 k-points, bands at 12 k-points): 38 s on 16 vCPUs (Intel Xeon).", "Together these used 71 vCPU-minutes."]}}